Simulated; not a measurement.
{"formula": "Na3MoO4Cl", "space_group": "P4/nmm", "property": "relaxed structure and ground state", "method": {"name": "optB88-vdW", "program": "VASP 6.6.1", "in_general": "The crystal is relaxed with density functional theory in VASP, a plane-wave PAW code, using optB88-vdW, a nonlocal van der Waals functional, with spin. DFT starts from a learned potential's guess (PET-MAD or PET-OMat) where that lies near the starting structure, and from the starting structure too where the guess goes far. A few collinear magnetic orders are tried wherever a moment survives, and the relaxation keeps the starting symmetry unless such an order lowers it. All this is at 0 K, for perfectly ordered crystals, without zero-point energy, spin–orbit coupling or a Hubbard U. VASP gives the energies, forces and stresses, and our own optimiser moves the atoms and the cell, with the stress corrected for the finite cutoff."}, "values": {"volume_Å3_per_atom": 16.55, "density_g_per_cm3": 2.95, "formation_energy_eV_per_atom": -2.244, "band_gap_eV": 4.24, "least_direct_gap_eV": 4.27, "magnetic_order": "none"}, "structure": {"origin_choice": 2, "cell": {"a": 7.484, "c": 5.318}, "sites": [["Na", "2c", 0.25, 0.25, 0.3571], ["Na", "4d", 0, 0, 0], ["Mo", "2b", 0.75, 0.25, 0.5], ["O", "8i", 0.25, 0.5597, 0.2978], ["Cl", "2c", 0.25, 0.25, 0.8405]], "relaxed_in": "optB88-vdW", "starting_structure": "a measured one from the Crystallography Open Database", "before_relaxation": {"space_group": "P4/nmm", "origin_choice": 2, "cell": {"a": 7.494, "c": 5.341}, "sites": [["Na", "2c", 0.25, 0.25, 0.3642], ["Na", "4d", 0, 0, 0], ["Mo", "2b", 0.75, 0.25, 0.5], ["O", "8i", 0.25, 0.5616, 0.3025], ["Cl", "2c", 0.25, 0.25, 0.8478]]}}, "measured": ["Measured at an unlisted temperature: a = 7.494 Å and c = 5.341 Å (Han et al., Journal of Solid State Chemistry, 2016; COD 1561543). The relaxed volume is 0.7% smaller. In the measured cell, the relaxed fractional coordinates put every atom within 0.04 Å of its measured place."], "notes_on_the_results": {"notes": ["Relaxed Na₃MoO₄Cl: space group P4/nmm, 18 atoms in the primitive cell, 16.55 Å³ per atom, 2.95 g/cm³", "Neighbours: Na1 has 4 O at 2.34 Å and 2 Cl at 2.57 and 2.75 Å [NaO₄Cl₂ octahedron, angles 82 to 98°]. Na2 has 4 O at 2.49 Å and 2 Cl at 2.78 Å [NaO₄Cl₂ octahedron, angles 79 to 101°]. Mo has 4 O at 1.78 Å [MoO₄ tetrahedron]. O has 1 Mo at 1.78 Å and 3 Na (1 at 2.34 and 2 at 2.49 Å). Cl has 6 Na (1 at 2.57, 1 at 2.75 and 4 at 2.78 Å). The shortest Na–Na distance is 3.26 Å and Na–Mo 3.75 Å.", "Formation energy: −2.244 eV per atom, from bcc Na (space group Im-3m), bcc Mo (space group Im-3m), O₂ molecules and Cl₂ molecules.", "Magnetism: no moments survive from a start with parallel spins.", "Band gap (optB88-vdW): 4.24 eV, indirect, from Z to Γ. The least direct gap is 4.27 eV, at Γ."]}, "run_times": {"this_calculation": ["VASP, optB88-vdW single point, 2 runs (18 atoms): 42 s (16 k-points, spin-polarised, light settings) and 49 s (72 k-points) on 32 vCPUs.", "The learned potential PET-OMat, finite-difference Hessian to precondition DFT's relaxation (18 atoms): 9 s on 4 vCPUs (AMD EPYC).", "VASP, optB88-vdW relaxation (18 atoms, 16 k-points, 3 steps): 69 s on 32 vCPUs (AMD EPYC).", "VASP, optB88-vdW single point with band energies (18 atoms, 45 k-points, bands at 61 k-points): 1.9 min on 32 vCPUs (AMD EPYC).", "Together these used 2.5 vCPU-hours."]}}